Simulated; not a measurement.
{"formula": "Rb2SeI2Cl4", "space_group": "I4/m", "property": "point defect", "of": {"defect": "Te on I's site"}, "method": {"name": "r²SCAN+rVV10 supercell at one k-point, searched from several starting structures in PBEsol, corrected for its size, and set against HSE06's band edges", "program": "VASP 6.6.1, with our DFT code for the band edges and the permittivity, and pydefect 0.10.1 for the correction", "known_error": "Twenty-four acceptors' levels were 0.26 eV from measured ones on average, and mostly too deep; formation energies were 0.5 eV off for Schottky and Frenkel pairs, nearly all in halides, and a like calculation of neutral oxygen vacancies was 0.8 eV off."}, "notes": ["Charges from +1 to −1 were calculated, in a supercell of 54 atoms whose images lie 12.6 Å apart. There, at one mean-value k-point, away from Γ, VASP relaxed eight defect structures with PBEsol, and then, with r²SCAN+rVV10, the best at each charge that the defect held. A relaxation stops, often at its first step in the second functional, once it is predicted to gain under 4 meV more in the first or 8 meV in the second, and that gain is counted. One that runs out of steps may have up to 50 meV left. The size correction (after Kumagai and Oba) uses a static permittivity of 8.0 to 11.1 by axis.", "Only the nearest neighbours are listed, so longer bonds may be left out.", "The remaining notes are on the crystal's structure and ground state.", "The gap of a halide in r²SCAN+rVV10 is typically 25 to 35% too narrow, by our tests.", "With spin–orbit coupling a gap in r²SCAN+rVV10 is usually too narrow, so it needn't be nearer the real one than the gap without."], "caution": "Some of these results are doubtful; see the notes after them.", "structure": {"cell": {"a": 7.555, "c": 10.117}, "sites": [["Rb", "4d", 0, 0.5, 0.25], ["Se", "2a", 0, 0, 0], ["I", "4e", 0, 0, 0.2762], ["Cl", "8h", 0.2048, 0.2466, 0]], "relaxed_in": "r²SCAN+rVV10", "starting_structure": "a calculated one, made by putting other elements into a structure from the Materials Project or the Crystallography Open Database and relaxing it with the learned potential PET-OMat"}, "values": {"stable_charges": null, "transition_levels": null, "formation_energy_with_fermi_level_at_valence_band_top_eV": null, "formation_energy_with_fermi_level_in_mid_gap_eV": null}, "ground_state": {"method": "r²SCAN+rVV10", "program": "our DFT code", "energy_above_hull_meV_per_atom": 37, "magnetic_order": "none"}, "notes_on_the_results": {"notes": ["The band edges are HSE06's, by our DFT code, 2.0 eV apart. Aligned by the mean electrostatic potential, HSE06's valence-band top lies 0.18 eV below r²SCAN+rVV10's, and its conduction-band bottom 0.20 eV above r²SCAN+rVV10's, whose gap is 1.62 eV with the supercell's settings. These values leave out spin–orbit coupling, which narrows the ground state's gap by 0.18 eV. Unless it is said below, a deep level stays put while those edges move, so its depth changes by that edge's shift.", "The defect's levels aren't settled, since at a charge of +1 the whole cell rearranged. Started from the same rearrangement, the perfect supercell gains nothing that matters in PBEsol, so the rearrangement is the defect's own, and reaches too far for this cell.", "The study goes on without counting those runs of the defect, so none of the numbers below is settled. That leaves no calculated state at a charge of +1, though one there may be stable. It may lie far lower, so any formation energy below may be far too high, and any charge beyond those that were calculated is a guess. As the Fermi level rises through the gap, the defect's charge goes from 0 to −1. (0/−1) lies 1.23 eV above the valence-band top and 0.77 eV below the conduction-band bottom. A missing state could only deepen the acceptor level.", "At a charge of −1, it has 1 Se at 2.49 Å and 4 Rb at 3.74 to 3.79 Å, where I had 1 Se at 2.79 Å and 4 Rb at 3.79 Å. At a charge of 0, with one unpaired electron and 68% of the atoms' spin on one Te, it has 1 Se at 2.67 Å and 3 Rb at 3.86 to 3.96 Å, where I had 1 Se at 2.79 Å and 4 Rb at 3.79 Å (of which 1 Rb is now 4.00 Å away).", "Formation energy, not settled: 2.81 eV with the Fermi level in mid-gap (2.81 eV at the valence-band top and 2.04 eV at the conduction-band bottom), with chemical potentials, counted from the elements at 0 K, of −1.38 eV for Te and 0.00 eV for I, in equilibrium with solid RbCl from the Materials Project, solid SeI₃ from OQMD, solid Rb₂SeCl₆ from the Materials Project and solid Rb₂TeCl₆ from the Materials Project. By these energies the crystal can't form from Cl₂ and I₂ at 1000 K and 1 bar (−1.20 eV for Cl and −1.06 eV for I), so, of the growths that its competing phases allow, the one that needs the least of those gases is taken, whether or not it is the best. These energies put the crystal 37 meV per atom above its competing phases of other formulas, so it is taken as level with them, which narrows the chemical potentials' range or fixes them.", "At a charge of −1 the defect can capture a hole from the valence-band top, which frees 1.23 eV. Its luminescence isn't settled, since its levels aren't, so these numbers are only for information. The atoms then move, by 10.3 amu^½ Å in mass-weighted distance, and give 0.70 eV to phonons, so the emission peaks at 0.53 eV. Of that relaxation, 0.17 eV is the correction for the cell's size, mostly for the ions' polarisation beyond it. The motion and its forces are only those within the cell. By the forces that set off that motion, the phonons' mean energy is 14 meV, and so the Huang–Rhys factor is 49. That makes the band 0.23 eV wide at half its height in the cold, and 0.45 eV at 300 K. The two states' parabolas cross 0.10 eV up, which is the classical barrier to capture without light. Any error in HSE06's gap passes into these energies.", "At a charge of +1 at least one starting structure didn't settle, or rearranged the whole cell, and is left out.", "These further numbers aren't settled. A state at a charge of +1 isn't counted, since the whole cell rearranged. If it is counted, then by r²SCAN+rVV10's own states, at +1, 0 and −1, (+1/0) lies 0.83 eV below the conduction-band bottom. The formation energy in mid-gap is then 2.64 eV, under the conditions of growth that favour the defect most."]}, "run_times": {"this_property": ["Our DFT code, r²SCAN single point, 2 runs (9 atoms): 6 s (3×3×3 k-mesh) and 9 s (5×5×5 k-mesh) on 4 vCPUs (Intel Xeon).", "Our DFT code, r²SCAN single point with band energies, 3 runs (9 atoms): from 11 s (3×3×3 k-mesh, bands at 46 k-points) to 15 s (4×4×4 k-mesh, bands at 4 k-points) on 4 vCPUs (Intel Xeon), summing to 37 s.", "Our DFT code, HSE06 single point with band energies (9 atoms, 3×3×3 k-mesh, bands at 4 k-points): 43 s on 16 vCPUs (Intel Xeon).", "Our DFT code, r²SCAN DFPT Γ-point phonons, permittivity and Born charges with their ground state (9 atoms, 4×4×4 k-mesh, 6×6×6 k-mesh for the density and further k-points of its own for the field's response): 74 s on 16 vCPUs (Intel Xeon).", "pydefect, finite-size charge corrections, 9 runs: 2 s each on 4 vCPUs (AMD EPYC), summing to 18 s.", "Its runs, timed or not, include those on the perfect crystal, and any on an element, but not those behind its hull of competing phases."]}}